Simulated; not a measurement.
{"formula": "CaRhTeO6", "space_group": "P312", "property": "relaxed structure and formation energy", "method": {"name": "r²SCAN", "program": "dft", "known_error": "On oxides and halides in our tests, it missed measured formation enthalpies by 0.07 eV per atom and volumes by 1% on average. Its competing phases and elements may have used one too. Put on one zero, their energies agreed within 0.13 meV per atom in nine of ten, but about one magnetic run in fifty ended in another state."}, "notes": ["A learned potential took the relaxation's first steps, and DFT finished it. No distortion of lower symmetry was looked for, except any that an order of spins or orbitals brings, so the crystal may be unstable against one.", "The values with spin–orbit coupling rest on a further run, with no atom moved and the spins started along c. All the others leave it out.", "The hull is built from a list of measured and predicted phases of these elements, in the same method. Most of those were relaxed by a learned potential and then loosely by DFT, which in a few left the potential's cell as it was.", "In our tests the cohesive energies of 22 transition metals missed by 0.4 eV per atom on average, and a compound carries its elements' errors in proportion.", "The formation energy is relative to fcc Ca, fcc Rh, trigonal Te and O₂ molecules.", "Our list of phases has no other structure of this formula, so none was compared.", "The magnetic orders were compared without spin–orbit coupling, which is strong on Rh, and can change which is lowest.", "r²SCAN can choose the wrong magnetic order, or give one to a crystal that really has none."], "caution": "Some of these results are doubtful; see the notes after them.", "values": {"formation_energy_eV_per_atom": -1.612, "energy_above_hull_meV_per_atom": 15, "cohesive_energy_eV_per_atom": 4.59, "band_gap_eV": 0.22, "gap_is_direct": false, "least_direct_gap_eV": 0.31, "density_g_per_cm3": 5.22, "volume_Å3_per_atom": 12.96, "magnetic_order": "ferromagnetic", "kind_of_order_is_decided_in_this_method": false, "net_moment_μB_per_formula_unit": 1.0, "formation_energy_with_spin_orbit_eV_per_atom": -1.606, "band_gap_with_spin_orbit_eV": 0.22, "dimensions_of_bonding": 3, "is_polar": false, "nearest_neighbours_Å": {"Te–O": 1.94, "Rh–O": 1.99, "Ca–O": 2.38}, "neighbours": {"Ca": "6 O at 2.38 Å [CaO₆ octahedron, angles 87 to 94°]", "Rh": "6 O at 1.99 Å [RhO₆ octahedron, angles 80 to 94°]", "Te": "6 O at 1.94 Å [TeO₆ octahedron, angles 82 to 93°]", "O": "1 Te at 1.94 Å, 1 Rh at 1.99 Å (Te–O–Rh 99°) and 1 Ca at 2.38 Å"}, "shortest_distances_of_other_pairs_Å": {"Ca–Rh": 3.9}, "lowest_mixture_of_other_formulas": [{"formula": "CaTeO4", "space_group": "Pbcn", "share_of_atoms": 0.667, "formation_energy_eV_per_atom": -1.963, "structure_is_from": "the Materials Project"}, {"formula": "RhO2", "space_group": "P4_2/mnm", "share_of_atoms": 0.333, "formation_energy_eV_per_atom": -0.956, "structure_is_from": "the Materials Project"}], "energy_above_that_mixture_meV_per_atom": 15}, "structure": {"cell": {"a": 5.178, "c": 5.021}, "sites": [["Ca", "1a", 0, 0, 0], ["Rh", "1d", "1/3", "2/3", 0.5], ["Te", "1f", "2/3", "1/3", 0.5], ["O", "6l", 0.3694, 0.0073, 0.7133]], "relaxed_in": "r²SCAN", "before_relaxation": {"source": "a calculated one, made by putting other elements into a structure from the Materials Project or the Crystallography Open Database and relaxing it with the learned potential PET-OMat", "space_group": "P312", "cell": {"a": 5.237, "c": 5.065}, "sites": [["Ca", "1a", 0, 0, 0], ["Rh", "1d", "1/3", "2/3", 0.5], ["Te", "1f", "2/3", "1/3", 0.5], ["O", "6l", 0.3666, 0.0041, 0.7127]]}}, "notes_on_the_results": {"notes": ["Through its 6 O, Ca shares corners with 6 Rh and 6 Te. Through its 6 O, Rh shares edges with 3 Te, and corners with 6 Ca. Through its 6 O, Te shares edges with 3 Rh, and corners with 6 Ca.", "The magnetic order is undecided, since the lowest states are too close to rank with confidence.", "A distortion to a lower symmetry strains the crystal by up to 1.2% and shifts atoms by up to 0.05 Å, which is averaged out in the structure that is given. Before that averaging, Rh has 6 O (2 at 1.94 and 4 at 2.02 Å).", "The band gap is indirect, from M to A. Both edges of the gap belong to the minority spin. The least direct gap within one spin lies at M.", "Spin–orbit coupling changes the gap by at most a third, and on average narrows the direct gaps by under a third of the least one, so the bands are taken not to be inverted by it.", "Without a U, the gap in r²SCAN of a compound with moments on an open d shell can be several times too narrow."]}, "run_times": {"relaxation_and_ground_state": ["r²SCAN single point, 14 runs: from 11 s (9 atoms, 7×7×7 k-mesh, light settings) to 33 s (9 atoms, 256 k-points, spin-polarised, light settings) on 4 vCPUs (AMD EPYC), summing to 4.8 min.", "r²SCAN single point, 13 runs (spin-polarised): from 11 s (18 atoms, 120 k-points, light settings) to 66 s (36 atoms, 96 k-points, light settings) on 16 vCPUs (AMD EPYC), summing to 5.6 min.", "r²SCAN relaxation, 6 runs (spin-polarised): from 15 s (9 atoms, 392 k-points, 6 steps) to 4.0 min (36 atoms, 98 k-points, 9 steps) on 16 vCPUs (AMD EPYC), summing to 7.7 min.", "r²SCAN single point with band energies, 2 runs (9 atoms, 360 k-points, spin-polarised): 17 s (bands at 21 k-points) and 32 s (bands at 308 k-points) on 16 vCPUs (AMD EPYC).", "r²SCAN single point with band energies (9 atoms, 5×5×5 k-mesh, bands at 15 k-points, spin-polarised): 16 s on 4 vCPUs (AMD EPYC).", "r²SCAN+SOC single point with band energies, 2 runs (9 atoms, 5×5×5 k-mesh): 52 s (bands at 15 k-points) and 2.1 min (with a search for the band edges over many further k-points) on 16 vCPUs (AMD EPYC).", "Together these used 4.9 vCPU-hours."]}}